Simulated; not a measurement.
{"formula": "YZr4N6", "space_group": "Cmcm", "property": "band gap", "method": {"name": "HSE06, without phonons or spin–orbit coupling", "program": "dft", "known_error": "In our tests HSE06 closed several narrow gaps, of up to 0.3 eV, and an optical one of 0.75 eV. A zero can also be false where the real crystal has a lower symmetry."}, "notes": ["The calculation keeps the crystal's symmetry, so it could miss a gap that needs orbitals or charges to order, or atoms to pair."], "structure": {"cell": {"a": 3.203, "b": 10.714, "c": 16.362}, "sites": [["Y", "4c", 0, 0.1492, 0.25], ["Zr", "8f", 0, 0.1066, 0.6382], ["Zr", "8f", 0, 0.3694, 0.5483], ["N", "4a", 0, 0, 0], ["N", "4c", 0, 0.8064, 0.25], ["N", "8f", 0, 0.2714, 0.082], ["N", "8f", 0, 0.4652, 0.6596]], "relaxed_in": "r²SCAN", "starting_structure": "a calculated one from the Alexandria database"}, "values": {"band_gap_eV": 0.0}, "ground_state": {"method": "r²SCAN", "program": "dft", "energy_above_hull_meV_per_atom": 0, "band_gap_eV": 0.0, "magnetic_order": "none"}, "run_times": {"this_property": ["HSE06 single point with band energies (22 atoms, 54 k-points, bands at 8 k-points): 4.4 min on 16 vCPUs (AMD EPYC)."]}}